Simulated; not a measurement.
{"formula": "Mo2SBr2", "space_group": "Cmcm", "property": "Bader charges", "method": {"name": "r²SCAN+rVV10, with Bader's analysis of the density", "program": "our DFT code", "known_error": "In our tests on over 100 crystals, our DFT code's and VASP's mean charges of an element differed by 0.01 e in the median, and by about 0.3 e at most, in perchlorates, where our DFT code's match a calculation with all the electrons."}, "notes": ["Sites are numbered by element in the order of the structure's list, and are given only where an element's atoms differ by 0.05 e or more.", "A Bader charge is not an oxidation state: in a salt it's usually smaller, and in an alloy it also counts how the atoms share the space.", "Our own script averages the atoms' charges, and gives any maximum of the density on a bond between two like atoms of a non-metal or metalloid to those atoms.", "The remaining notes are on the crystal's structure and ground state.", "The gap in r²SCAN+rVV10 is typically 20 to 30% too narrow, by our tests."], "values": {"mean_charges_e": {"Mo": 0.95, "S": -0.91, "Br": -0.49}, "charges_of_unlike_sites_e": {"S1": -1.02, "S2": -0.86, "Br1": -0.57, "Br2": -0.46}, "mean_basin_volumes_Å3": {"Mo": 13.6, "S": 21.2, "Br": 33.3}}, "structure": {"cell": {"a": 17.407, "b": 6.619, "c": 11.976}, "sites": [["Mo", "8f", 0, 0.2451, 0.0611], ["Mo", "16h", 0.0757, 0.4155, 0.601], ["S", "4c", 0, 0.4107, 0.25], ["S", "8f", 0, 0.1165, 0.6284], ["Br", "8g", 0.1804, 0.7038, 0.25], ["Br", "16h", 0.1511, 0.2443, 0.0647]], "relaxed_in": "r²SCAN+rVV10", "starting_structure": "a calculated one from the Materials Project"}, "ground_state": {"method": "r²SCAN+rVV10", "program": "our DFT code", "energy_above_hull_meV_per_atom": 0, "magnetic_order": "none"}, "run_times": {"this_property": ["Our DFT code, r²SCAN+rVV10 single point with Bader charges (30 atoms, 72 k-points): 35 s on 16 vCPUs (AMD EPYC)."]}}